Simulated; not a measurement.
{"formula": "CaMnRuP2", "space_group": "I-4m2", "property": "magnetic ground state among collinear orders", "method": {"name": "r²SCAN", "program": "dft", "known_error": "On metals of V to Ni other than oxides and halides in our tests, it told rightly whether a magnet has a net moment or is an antiferromagnet in 82 of 96, made strong magnets' net moments 14% too large on average, and gave moments to 13 of 22 that have no magnetic order. Its competing phases and elements may have used any of our builds. Put on one zero, their energies agreed within 0.13 meV per atom in nine of ten, but about one magnetic run in fifty ended in another state."}, "notes": ["The moments are spins alone, and a site's is that within a sphere whose radius is about 0.4 of its atom's shortest bond.", "Plain r²SCAN's moments in the antiferromagnetic metals that we tested were about right where the measured ones are large, but 1 to 2 μB too high where those are about 2 μB or less. Plain r²SCAN also gives moments, small or large, to many metals that have no magnetic order."], "caution": "Some of these results are doubtful; see the notes after them.", "values": {"magnetic_order": "antiferromagnetic", "kind_of_order_is_decided_in_this_method": true, "net_moment_μB_per_formula_unit": 0.0, "site_moments_μB": {"Mn": [3.0, -3.0], "P": [0.05, -0.05, 0.0]}, "list_of_orders": [{"order": "the ground state's order (spins opposed in half of the Mn–Mn pairs at 3.93 Å and half at 5.73 Å)", "energy_meV_per_magnetic_atom": -132}, {"order": "spins opposed in all of the Mn–Mn pairs at 3.93 Å and half at 5.73 Å", "energy_meV_per_magnetic_atom": -58}, {"order": "parallel spins", "energy_meV_per_magnetic_atom": 0}, {"order": "spins opposed in none of the Mn–Mn pairs at 3.93 Å and all at 5.73 Å", "energy_meV_per_magnetic_atom": 21}]}, "structure": {"cell": {"a": 3.949, "c": 10.069}, "sites": [["Ca", "2a", 0, 0, 0], ["Mn", "2c", 0, 0.5, 0.25], ["Ru", "2d", 0, 0.5, 0.75], ["P", "4e", 0, 0, 0.3782]], "relaxed_in": "r²SCAN", "starting_structure": "a calculated one from the Open Quantum Materials Database"}, "ground_state": {"method": "r²SCAN", "program": "dft", "energy_above_hull_meV_per_atom": 101}, "notes_on_the_results": {"notes": ["By their coarse meshes of k-points, the list's energies can be several meV off.", "Spins are opposed in half of the Mn–Mn pairs at 3.95 Å and in all at 5.58 Å. The spins form alternating (101) layers, 3.7 Å apart.", "This is the lowest state found from five collinear starts. The list's distances and energies, per Mn, are from rougher runs with fewer k-points, on the structure relaxed from parallel spins. With the two compared states relaxed and with the full k-points, this state lies 142 meV per Mn below parallel spins. The list leaves out the state without moments, which lies at +770."]}}